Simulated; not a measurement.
{"formula": "Sr2V3O8", "space_group": "C2/m", "property": "relaxed structure and formation energy", "method": {"name": "r²SCAN+U (U = 1 eV on V)", "program": "dft", "known_error": "On oxides and halides with a U in our tests, it missed measured formation enthalpies by 0.03 eV per atom and volumes by 1% on average. Its competing phases and elements may have used any of our builds. Put on one zero, their energies agreed within 0.13 meV per atom in nine of ten, but about one magnetic run in fifty ended in another state."}, "notes": ["A learned potential took the relaxation's first steps, and DFT finished it. No distortion of lower symmetry was looked for, except any that an order of spins or orbitals brings, so the crystal may be unstable against one.", "The hull is built from a list of measured and predicted phases of these elements, in the same method. Most of those were relaxed by a learned potential and then loosely by DFT, which in a few left the potential's cell as it was.", "The energies of the metals with a U, and of O₂, F₂ and Cl₂, each have a shift that is fitted to measured formation enthalpies.", "A label such as V1 counts that element's sites, in the structure's order.", "The formation energy is relative to fcc Sr (ferromagnetic in r²SCAN, unlike the real metal; the moments lower that metal by about 8 meV per Sr atom), V's fitted energy and O₂'s fitted energy.", "Our list of phases has no other structure of this formula, so none was compared.", "In our tests on six oxides and oxyhalides of Ti or V with one d electron, the gap in r²SCAN with a U was 0.1 to 0.7 eV too narrow in three, but about 0.8 too wide in the three whose measured gaps are only 0.1 to 0.2 eV.", "r²SCAN+U can choose the wrong magnetic order, or give one to a crystal that really has none.", "A U can give moments to a compound with one d electron that really has none, as it does the metal SrVO₃, and VO₂, whose ions really pair."], "caution": "Some of these results are doubtful; see the notes after them.", "values": {"formation_energy_eV_per_atom": -2.807, "energy_above_hull_meV_per_atom": 71, "band_gap_eV": 1.16, "gap_is_direct": false, "least_direct_gap_eV": 1.27, "density_g_per_cm3": 4.46, "volume_Å3_per_atom": 13.07, "magnetic_order": "ferromagnetic", "kind_of_order_is_decided_in_this_method": false, "net_moment_μB_per_formula_unit": 3.0, "dimensions_of_bonding": 3, "is_polar": false, "nearest_neighbours_Å": {"V–O": 1.84, "Sr–O": 2.43}, "neighbours": {"Sr": "6 O at 2.43 to 2.59 Å [distorted SrO₆ trigonal prism; 1 more O at 3.19 Å]", "V1": "6 O (2 at 1.84 and 4 at 1.98 Å) [VO₆ octahedron, angles 84 to 96°]", "V2": "6 O (2 at 1.84, 2 at 1.90 and 2 at 2.22 Å) [VO₆ octahedron, uneven bonds, angles 77 to 104°]", "O1": "3 V (1 at 1.84 and 2 at 2.22 Å) and 1 Sr at 2.47 Å", "O2": "2 V at 1.90 Å (99° apart) and 1 Sr at 2.44 Å", "O3": "2 V at 1.84 and 1.98 Å (103° apart) and 2 Sr at 2.43 and 2.59 Å"}, "shortest_distances_of_other_pairs_Å": {"V–V": 2.89, "Sr–V": 3.52, "Sr–Sr": 3.69}, "lowest_mixture_of_other_formulas": [{"formula": "Sr3V2O8", "space_group": "R-3m", "share_of_atoms": 0.667, "formation_energy_eV_per_atom": -3.057, "structure_is_from": "the Materials Project"}, {"formula": "V3O5", "space_group": "P-1", "share_of_atoms": 0.205, "formation_energy_eV_per_atom": -2.519, "structure_is_from": "the Materials Project"}, {"formula": "V2O3", "space_group": "C2/c", "share_of_atoms": 0.128, "formation_energy_eV_per_atom": -2.517, "structure_is_from": "the Materials Project"}], "energy_above_that_mixture_meV_per_atom": 71}, "structure": {"cell": {"a": 11.706, "b": 6.298, "c": 4.934, "beta": 110.93}, "sites": [["Sr", "4i", 0.2774, 0, 0.8377], ["V", "2a", 0, 0, 0], ["V", "4h", 0, 0.2707, 0.5], ["O", "4i", 0.096, 0, 0.3867], ["O", "4i", 0.3999, 0, 0.5292], ["O", "8j", 0.0959, 0.2153, 0.8792]], "relaxed_in": "r²SCAN+U (U = 1 eV on V)", "before_relaxation": {"source": "a guess, made by putting other elements into another crystal's structure, and relaxing or resizing it with learned potentials", "space_group": "C2/m", "cell": {"a": 11.729, "b": 6.289, "c": 4.951, "beta": 110.97}, "sites": [["Sr", "4i", 0.2775, 0, 0.8359], ["V", "2a", 0, 0, 0], ["V", "4h", 0, 0.2704, 0.5], ["O", "4i", 0.097, 0, 0.3857], ["O", "4i", 0.4012, 0, 0.533], ["O", "8j", 0.0961, 0.2146, 0.8791]]}}, "notes_on_the_results": {"notes": ["Through its 6 O, Sr shares edges with 2 Sr and 3 V, and corners with 7 V. Through its 6 O, V1 shares edges with 2 Sr and 4 V, and corners with 6 Sr. Through its 6 O, V2 shares edges with 2 Sr and 4 V, and corners with 4 Sr.", "The relaxed crystal is itself among the listed phases, one built by analogy with a form of Ca₂V₃O₈.", "The magnetic order is undecided, since the lowest states are too close to rank with confidence.", "The gap depends on the order: in r²SCAN+U and on the same k-points, another state, with opposed spins and no net moment, has a gap that is 0.06 eV wider.", "Occupations of the d shells' natural orbitals, out of 1 for each spin, with U = 1 eV on V: V1, majority 0.97, 0.38, 0.29, 0.24, 0.20 and minority 0.33, 0.28, 0.18, 0.17, 0.11; V2, majority 0.98, 0.38, 0.29, 0.25, 0.24 and minority 0.31, 0.27, 0.20, 0.18, 0.10.", "The electrons with a U may settle in several states, and this is the lowest that a search found in this cell.", "The band gap is indirect, from the zone-boundary point k = (0.5, 0.5, 0) to the zone-boundary point k = (0, 0, 0.5). Both edges of the gap belong to the majority spin. The least direct gap within one spin lies at the zone-boundary point k = (0, 0, 0.5). Here k is in the reciprocal axes of the conventional cell."]}, "run_times": {"relaxation_and_ground_state": ["The learned potential PET-OMat, first guess at the structure, which DFT may not use (13 atoms): 13 s on 4 vCPUs (AMD EPYC).", "r²SCAN+U single point, 11 runs (13 atoms): from 6 s (60 k-points, light settings) to 14 s (60 k-points, spin-polarised) on 4 vCPUs (AMD EPYC), summing to 1.9 min.", "r²SCAN+U single point, 12 runs (spin-polarised): from 6 s (26 atoms, 30 k-points, light settings) to 25 s (26 atoms, 120 k-points) on 16 vCPUs, summing to 2.0 min.", "r²SCAN+U search for the lowest filling of the orbitals, 2 runs (13 atoms, 16 k-points, spin-polarised, light settings): 6 to 41 s each on 4 vCPUs (AMD EPYC).", "r²SCAN+U relaxation (13 atoms, 60 k-points, spin-polarised, 8 steps): 12 s on 16 vCPUs (AMD EPYC).", "r²SCAN+U single point with band energies, 3 runs (13 atoms, 240 k-points, spin-polarised): from 10 s (bands at 10 k-points) to 18 s (bands at 117 k-points) on 16 vCPUs (AMD EPYC), summing to 45 s.", "Together these used 59 vCPU-minutes."]}}